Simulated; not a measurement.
{"formula": "Ti7TaN8", "space_group": "Fm-3m", "property": "pair of antisites", "of": {"defect": "Ta and Ti on each other's sites", "charge": 0}, "method": {"name": "r²SCAN supercell, relaxed in a fixed cell", "program": "dft", "known_error": "It wasn't checked against measurement; in seven tests a larger cell changed it by up to 0.34 eV, and may change it by more where the two atoms aren't neighbours or leave their sites."}, "notes": ["Two nearby atoms of unlike elements, from among Ta and Ti, were exchanged in a supercell of 96 atoms that repeats every 10.4 Å, and all atoms were relaxed in the fixed cell.", "An element's sites are numbered in the order in which the structure lists them.", "The values leave out spin–orbit coupling."], "values": {"energy_to_exchange_two_nearby_atoms_eV": 0.01}, "structure": {"cell": {"a": 8.513}, "sites": [["Ti", "4a", 0, 0, 0], ["Ti", "24d", 0, 0.25, 0.25], ["Ta", "4b", 0.5, 0.5, 0.5], ["N", "8c", 0.25, 0.25, 0.25], ["N", "24e", 0.2483, 0, 0]], "relaxed_in": "r²SCAN", "starting_structure": "an ordered model of a disordered alloy, made by putting other elements into a structure from the Materials Project or the Crystallography Open Database and relaxing it with the learned potential PET-OMat"}, "ground_state": {"method": "r²SCAN", "program": "dft", "energy_above_hull_meV_per_atom": 30, "magnetic_order": "none"}, "notes_on_the_results": {"notes": ["The cheapest pair is Ta–Ti1 (4.26 Å), whose exchange takes 0.01 eV.", "The mean distance to the atoms that were nearest to each site goes from 2.14 to 2.12 Å with Ti on Ta's site (6 N) and from 2.11 to 2.13 Å with Ta on Ti1's site (6 N).", "A learned potential (PET-OMat) gave DFT its first guesses, and found no other low minimum by pushing the atoms around this pair, leaving aside any in which it goes back. Also relaxed: Ta–Ti2 (3.01 Å), at the same energy."]}, "run_times": {"this_property": ["The learned potential PET-OMat, relaxations of a supercell with an antisite pair (96 atoms, 2 defect positions): 24 s on 16 vCPUs (Intel Xeon).", "r²SCAN relaxation in a fixed cell, 3 runs (96 atoms, 3×3×3 k-mesh, 4 steps): 85 s to 2.0 min each on 16 vCPUs (AMD EPYC), summing to 5.3 min.", "r²SCAN single point, 6 runs (96 atoms): from 3.0 min (3×3×3 k-mesh, spin-polarised) to 6.5 min (180 k-points) on 16 vCPUs (AMD EPYC), summing to 26 min.", "r²SCAN single point, 2 runs (16 atoms): 9 s (162 k-points) and 68 s (1,080 k-points) on 4 vCPUs.", "Together these used 8.6 vCPU-hours.", "Its runs, timed or not, include those on the perfect crystal."]}}